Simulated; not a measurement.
{"formula": "Sr3SbAs", "space_group": "Pmmn", "property": "spin–orbit splittings at the band edges", "method": {"name": "r²SCAN with spin–orbit coupling", "program": "dft", "known_error": "In our tests on 11 semiconductors with no atom heavier than tellurium, r²SCAN's split-off energies were typically 5% under the measured ones (in Carrier and Wei, arXiv:cond-mat/0403409), while its gaps are usually too narrow, and its spin splittings have had only one test against measurement (Sakano et al., arXiv:1205.3005)."}, "notes": ["The bands, and so the gap, were made self-consistent with spin–orbit coupling, with no atom moved.", "The crystal has an inversion, which with time reversal keeps every level twofold, so no band's spins are split.", "Coordinates of k are in the reciprocal axes of the conventional cell.", "The remaining notes are on the crystal's structure and ground state.", "Without spin–orbit coupling, a narrow gap in r²SCAN+rVV10 of a compound of Sb, Te, Hg or Tl can be too wide as well as too narrow."], "caution": "The crystal's structure or ground state is in some doubt; see the notes after the results.", "values": {"r²SCAN_gap_without_the_coupling_eV": 1.2, "r²SCAN_gap_with_the_coupling_eV": 1.14, "valence_top_at": "zone-boundary point k = (0, 0, 0.5)", "conduction_bottom_at": "Γ", "valence_split_off_energy_eV": 0.22, "valence_spin_splitting_meV": 0, "valence_spin_splitting_coefficient_α_eV_Å": 0, "conduction_spin_splitting_meV": 0, "conduction_spin_splitting_coefficient_α_eV_Å": 0}, "structure": {"origin_choice": 2, "cell": {"a": 4.754, "b": 7.61, "c": 9.713}, "sites": [["Sr", "2a", 0.25, 0.25, 0.0696], ["Sr", "4e", 0.25, 0.0146, 0.6615], ["Sb", "2b", 0.25, 0.75, 0.1514], ["As", "2a", 0.25, 0.25, 0.393]], "relaxed_in": "r²SCAN+rVV10", "starting_structure": "a guess, made by putting other elements into another crystal's structure, and relaxing or resizing it with learned potentials"}, "ground_state": {"method": "r²SCAN+rVV10", "program": "dft", "energy_above_hull_meV_per_atom": 6, "magnetic_order": "none"}, "notes_on_the_results": {"notes": ["Without the coupling, the valence edge at the zone-boundary point k = (0, 0, 0.5) has three levels within 270 meV. With it, the second pair of levels there lies 174 meV lower than the first, and the third 380 meV lower. That fits one threefold level which the crystal field has split, with a split-off energy of 218 meV, though the levels' orbitals weren't examined.", "Without the coupling, the conduction edge isn't a threefold level that lies clear of the other bands, so it gets no split-off energy.", "The remaining notes are on the crystal's structure and ground state.", "Only estimates put some other structures of this formula higher, so one may still be lower. They rest partly on a stored DFT result in the DFT code's r²SCAN, shifted by a fit to the scale of the DFT code's r²SCAN+rVV10, and partly on a structure that a learned potential relaxed, and DFT didn't."]}, "run_times": {"this_property": ["r²SCAN single point, 2 runs (10 atoms): 11 s (45 k-points) and 16 s (108 k-points) on 4 vCPUs (AMD EPYC).", "r²SCAN single point with band energies, 2 runs (10 atoms, 45 k-points): 12 s (bands at 15 k-points) and 23 s (bands at 55 k-points) on 4 vCPUs (AMD EPYC).", "r²SCAN+SOC single point with band energies (10 atoms, 45 k-points, with a search for the band edges over many further k-points): 12 s on 16 vCPUs (AMD EPYC).", "Together these used 7.3 vCPU-minutes."]}}